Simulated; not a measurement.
{"formula": "Y4PSe2S", "space_group": "P2/m", "property": "phonon-limited electrical resistivity", "method": {"name": "Harmonic phonons and their coupling to the electrons by linear response in r²SCAN, without spin–orbit coupling, and then the Boltzmann equation, whose result our own script scales to the converged plasma energy", "program": "dft", "known_error": "In our tests it gave 0.35 to 1.6 times the measured resistivities of 37 compounds, and typically 0.85 times."}, "notes": ["Se and S are ordered here on sites with like surroundings, over which a real sample may mix them at random. The resistivity is the ordered model's. Scattering by disorder is left out, and can far outweigh the phonons', so the disordered alloy's may be many times higher.", "The mesh of phonons stands for a supercell 11 Å wide. The electrons' smearing of 0.4 eV, with which the phonons were calculated, can hide a weak charge-density wave. For the sums over the Fermi surface, the phonons and their coupling were interpolated onto a much denser mesh.", "The resistivity that is given without an axis is the inverse of the conductivity's mean over directions, the mean free path is a mean too, and the plasma energy a root mean square.", "In our tests on 20 superconductors, λ in r²SCAN was typically 1.5 times the value inferred from experiment."], "caution": "Some of these results are doubtful; see the notes after them.", "structure": {"cell": {"a": 6.918, "b": 3.997, "c": 7.049, "beta": 109.13}, "sites": [["Y", "2m", 0.2534, 0, 0.7735], ["Y", "2n", 0.2382, 0.5, 0.2263], ["P", "1a", 0, 0, 0], ["Se", "1f", 0, 0.5, 0.5], ["Se", "1g", 0.5, 0, 0.5], ["S", "1e", 0.5, 0.5, 0]], "relaxed_in": "r²SCAN", "starting_structure": "a calculated one from the Alexandria database"}, "values": {"resistivity_300K_microohm_cm": 28, "principal_resistivity_300K_microohm_cm": [23, 26, 40], "directions_of_principal_resistivity": ["at 2° to a", "along b", "at 21° to c"], "resistivity_rise_300K_percent_per_K": 0.36, "resistivity_77K_microohm_cm": 4.4, "resistivity_of_8nm_wire_along_best_of_three_axes_300K_microohm_cm": 45, "current_weighted_mean_free_path_300K_nm": 7.6, "drude_lifetime_300K_fs": 11, "electronic_thermal_conductivity_by_wiedemann_franz_300K_W_per_m_K": 26, "plasma_energy_eV": 4.0, "principal_plasma_energy_eV": [3.2, 4.2, 4.4], "directions_of_principal_plasma_energy": ["at 21° to c", "along b", "at 2° to a"], "root_mean_square_fermi_speed_1e6_m_per_s": 0.64, "states_of_both_spins_at_fermi_level_per_eV_per_atom": 0.34, "electron_phonon_coupling_lambda": 0.34, "transport_electron_phonon_coupling": 0.39, "phonon_energy_below_which_half_of_the_transport_coupling_lies_meV": 16, "phonon_energy_below_which_half_of_the_resistivity_at_77K_lies_meV": 15}, "ground_state": {"method": "r²SCAN", "program": "dft", "energy_above_hull_meV_per_atom": 0, "magnetic_order": "none"}, "notes_on_the_results": {"notes": ["In μΩ cm, the resistivity is 1207 times the transport coupling, λ_tr, over the square of the plasma energy in eV, times 0.95 for how fully 300 K excites the phonons, and times 0.98 for the rest: the current favours the states that scatter least, and the bands change within kT of the Fermi level. The rise with temperature and the value at 77 K are by Ziman's formula, which at 77 K lay 10 to 80% above the full Boltzmann equation in our tests.", "The wire is a square one along a, the best of three directions at right angles, whose walls scatter every electron diffusely. Wires in other directions may differ: in our two tests on cubic metals, they gave up to 7% more in NiAl, and about twice as much in ReO₃.", "The mean free path isn't scaled to the converged plasma energy, and its convergence with the mesh for the Fermi surface wasn't checked. With an eighth of the points on the mesh for the Fermi surface, the resistivity comes out 2% lower, and changes by up to 3% along single directions, and the wire's differs by 1%. The full mesh's density of states is within 3% of the converged one. The phonons' own mesh wasn't refined. The phonons were calculated directly at none of the wavevectors that would double the primitive cell, so an instability there could be missed."]}, "run_times": {"this_property": ["r²SCAN single point (8 atoms, 54 k-points): 9 s on 4 vCPUs (Intel Xeon).", "r²SCAN single point (8 atoms, 480 k-points): 4 s on 16 vCPUs (AMD EPYC).", "r²SCAN relaxation (8 atoms, 224 k-points, 4 steps): 17 s on 16 vCPUs (Intel Xeon).", "r²SCAN DFPT electron–phonon coupling with its ground state, Boltzmann resistivity and Eliashberg equations (8 atoms, 243 k-points, 9-point q-mesh, 4,608-point fine k- and q-mesh): 25 min on 60 vCPUs (Intel Xeon).", "Together these used 25 vCPU-hours."]}}